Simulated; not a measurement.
{"material": "TiN(001) on Sr-ended SrHfO₃(010) (orthorhombic perovskite structure)", "family": "metal films on oxides and halides", "design": {"metal": "TiN(001)", "substrate": "SrHfO3(010):Sr"}, "interface": "TiN(001) on Sr-ended SrHfO₃(010) (orthorhombic perovskite structure)", "metal_structure": "rock salt", "model": "A clean film on a clean face, at 0 K. It is strained to a common cell with at least six of its atoms to a layer, and never to a smaller one or a multiple of that, even where the two lattices match, so it usually meets the face at many different sites. The work of adhesion is the work to part them, or twice the metal's surface energy if that is less. The contact angle follows from it by the Young–Dupré equation.", "method": "r²SCAN+rVV10 with PAW at 450 eV, in the DFT code. The learned potential PET-MAD searched for the face's reconstruction and the film's placing, and DFT relaxed the lowest that it found, with the ceramic's lower half held and the film's outer layers rigid. There is no dipole correction. Each material's crystal and surface energy, and an insulator's band edges, were calculated once beforehand, and aren't among this design's timed runs.", "check_against_measurements": {"summary": "The work of adhesion was compared with published wetting, mostly read at second hand (Harding 1970, Ogino 1973, Li 1992, Gladkikh 2015, and others). Nearly all is of liquid drops, whose works were divided by 0.78, the median ratio of the liquids' measured tensions to the calculated surface energies. On 46 pairs, changes were 0.73 J/m² off, against 0.84 for predicting none, but changes of substrate alone were no better than predicting none, and Fe, Co and Ni on silica came out about 1 J/m² too low. So the least change is supported only for a change of metal. A single contact angle, fitted to all pairs, does better, at 0.60. Pairs that reacted in the laboratory were left out, though some are allowed here, such as Ti on MgO. The angle was not scored, and the height and the barrier are unchecked. Three pairs that were found later, on Y₂O₃ and BaTiO₃, were missed by 0.4 to 0.6 J/m², and leave those figures nearly as they are. Only 16 of the listed crystals were compared, so the rest are unchecked, as are films of Sb, Bi and compounds.", "properties": {"work of adhesion": {"bar": "missed, with an error in a change of 0.73 J/m² where at most 0.45 was allowed, and 73% of signs right where 80% were needed", "least_change_taken_as_resolved": "0.8 J/m²"}}, "failed": {"a work of adhesion's change between two substrates": "an error in a change of 0.68 J/m², against a bar of 0.45 and 0.60 for predicting no change"}}, "known_limit": "The work to part is the strained film's, while the metal's surface energy is the unstrained one. The contact angle, the cap on the work of adhesion and any interface energy therefore mix the two, and may be biased where the strain changes the film's area by over 5%, as it does in this cell. The size of that bias wasn't calculated.", "warnings": ["This face's ending names its highest atoms, or an ionic crystal's highest cation, which needn't make up its whole outer plane.", "The film is perfectly ordered, and none of its elements is let gather at a face. Its contact angle is only formal."], "work_of_adhesion_J_per_m2": 0.98, "work_to_part_J_per_m2": 0.98, "work_to_part_before_sides_relax_J_per_m2": 1.58, "work_to_part_by_PET_MAD_J_per_m2": 0.67, "given_back_as_sides_relax_J_per_m2": {"film": 0.54, "ceramic": 0.06}, "contact_angle_degrees": 117, "metal_surface_energy_J_per_m2": 1.78, "ceramic_surface_energy_mean_of_both_faces_J_per_m2": 1.52, "first_layer_above_highest_ceramic_atom_angstrom": 2.32, "first_layer_to_nearest_ceramic_atom": {"N–Sr": {"least_angstrom": 3.07, "mean_angstrom": 3.08, "film_atoms": 4, "film_atoms_near_the_least": 4, "near_means_within_angstrom": 0.35}, "N–O": {"least_angstrom": 2.96, "mean_angstrom": 3.03, "film_atoms": 4, "film_atoms_near_the_least": 4, "near_means_within_angstrom": 0.35}, "N–Hf": {"least_angstrom": 4.67, "mean_angstrom": 4.71, "film_atoms": 4, "film_atoms_near_the_least": 4, "near_means_within_angstrom": 0.35}, "Ti–Sr": {"least_angstrom": 2.83, "mean_angstrom": 3.17, "film_atoms": 4, "film_atoms_near_the_least": 2, "near_means_within_angstrom": 0.35}, "Ti–O": {"least_angstrom": 2.18, "mean_angstrom": 2.95, "film_atoms": 4, "film_atoms_near_the_least": 2, "near_means_within_angstrom": 0.35}, "Ti–Hf": {"least_angstrom": 4.21, "mean_angstrom": 4.77, "film_atoms": 4, "film_atoms_near_the_least": 2, "near_means_within_angstrom": 0.35}}, "in_the_top_angstrom_of_a_cell_of_the_bare_face": "2 O and 2 Sr", "area_angstrom2": 33.3, "film_principal_strains": [-0.0325, -0.0371], "angle_as_laid_between_film_shortest_in_plane_bond_and_face_shortest_repeat_degrees": 44.9, "k_mesh": [5, 5, 1], "electron_barrier_with_HSE06_edges_eV": 1.04, "ceramic_HSE06_gap_on_its_mesh_eV": 5.88, "barrier_range_over_the_middle_atoms_eV": 0.54, "barrier_definition": "The bulk's HSE06 conduction edge, lined up on the electrostatic potential at the slab's middle atoms, less the slab's r²SCAN+rVV10 Fermi level. The range is the span of those atoms' line-ups. That span is between single sites of a thin, relaxed slab, and isn't the mean's error. In 173 test designs the innermost atoms alone moved the mean by at most about 0.25 eV.", "bulk_HSE06_and_r2SCAN_edges_seconds_on_16_CPUs": 79, "crystals": ["SrHfO₃ is indexed in Pnma, with a = 5.781 Å, b = 8.139 Å, c = 5.754 Å, as DFT relaxed it. It started from the Materials Project's entry mp-3378, which PET-MAD relaxed first."], "structure_relaxed_by_PET_MAD": {"cell_angstrom": [[5.754, 0.0, 0.0], [0.0, 5.781, 0.0], [0.0, 0.0, 26.128]], "elements": ["Sr", "Sr", "O", "O", "O", "O", "Hf", "Hf", "O", "O", "Sr", "Sr", "O", "O", "O", "O", "Hf", "Hf", "O", "O", "Ti", "Ti", "Ti", "Ti", "N", "N", "N", "N", "Ti", "Ti", "Ti", "Ti", "N", "N", "N", "N", "Ti", "Ti", "Ti", "Ti", "N", "N", "N", "N", "Ti", "Ti", "Ti", "Ti", "N", "N", "N", "N"], "positions_angstrom": [[5.695, 0.178, 11.589], [2.934, 3.074, 11.59], [5.556, 2.738, 11.859], [3.085, 5.63, 11.857], [1.658, 1.656, 9.996], [1.224, 4.543, 9.998], [2.853, 0.009, 9.801], [0.023, 2.898, 9.8], [4.522, 1.233, 9.59], [4.115, 4.128, 9.592], [2.909, 2.738, 7.725], [5.721, 5.629, 7.725], [2.471, 0.087, 7.725], [0.405, 2.977, 7.725], [4.238, 4.258, 6.043], [4.392, 1.368, 6.042], [0.056, 2.867, 5.801], [2.821, 5.758, 5.801], [1.328, 4.439, 5.5], [1.549, 1.549, 5.503], [2.88, 2.679, 14.464], [2.897, 5.595, 14.054], [5.748, 2.704, 14.048], [5.767, 5.57, 14.464], [4.331, 1.244, 14.146], [4.316, 4.136, 14.148], [1.439, 1.245, 14.082], [1.455, 4.134, 14.081], [4.321, 4.133, 16.36], [4.325, 1.243, 16.359], [1.448, 4.134, 16.345], [1.444, 1.243, 16.348], [2.885, 2.687, 16.417], [2.886, 5.579, 16.299], [5.764, 2.689, 16.297], [5.763, 5.577, 16.417], [2.886, 2.689, 18.515], [2.886, 5.58, 18.515], [5.763, 2.689, 18.515], [5.763, 5.58, 18.515], [4.325, 1.244, 18.515], [4.325, 4.134, 18.515], [1.448, 1.244, 18.515], [1.448, 4.134, 18.515], [4.325, 4.134, 20.628], [4.325, 1.244, 20.628], [1.448, 4.134, 20.628], [1.448, 1.244, 20.628], [2.886, 2.689, 20.628], [2.886, 5.58, 20.628], [5.763, 2.689, 20.628], [5.763, 5.58, 20.628]]}, "structure_relaxed_by_DFT": {"cell_angstrom": [[5.754, 0.0, 0.0], [0.0, 5.781, 0.0], [0.0, 0.0, 26.128]], "elements": ["Sr", "Sr", "O", "O", "O", "O", "Hf", "Hf", "O", "O", "Sr", "Sr", "O", "O", "O", "O", "Hf", "Hf", "O", "O", "Ti", "Ti", "Ti", "Ti", "N", "N", "N", "N", "Ti", "Ti", "Ti", "Ti", "N", "N", "N", "N", "Ti", "Ti", "Ti", "Ti", "N", "N", "N", "N", "Ti", "Ti", "Ti", "Ti", "N", "N", "N", "N"], "positions_angstrom": [[5.688, 0.18, 11.609], [2.941, 3.071, 11.609], [5.547, 2.754, 11.844], [3.089, 5.645, 11.844], [1.664, 1.67, 9.981], [1.214, 4.561, 9.982], [2.855, 0.013, 9.809], [0.023, 2.904, 9.809], [4.515, 1.246, 9.571], [4.116, 4.137, 9.571], [2.909, 2.738, 7.725], [5.721, 5.629, 7.725], [2.471, 0.087, 7.725], [0.405, 2.977, 7.725], [4.238, 4.258, 6.043], [4.392, 1.368, 6.042], [0.056, 2.867, 5.801], [2.821, 5.758, 5.801], [1.328, 4.439, 5.5], [1.549, 1.549, 5.503], [2.874, 2.688, 14.416], [2.899, 5.608, 14.018], [5.743, 2.718, 14.017], [5.77, 5.578, 14.416], [4.33, 1.254, 14.146], [4.313, 4.145, 14.147], [1.436, 1.254, 14.076], [1.453, 4.144, 14.075], [4.32, 4.144, 16.319], [4.324, 1.254, 16.318], [1.448, 4.144, 16.303], [1.443, 1.254, 16.304], [2.883, 2.697, 16.389], [2.882, 5.591, 16.302], [5.761, 2.7, 16.302], [5.761, 5.588, 16.389], [2.884, 2.699, 18.501], [2.884, 5.589, 18.501], [5.76, 2.699, 18.501], [5.76, 5.589, 18.501], [4.322, 1.254, 18.501], [4.322, 4.144, 18.501], [1.445, 1.254, 18.501], [1.445, 4.144, 18.501], [4.322, 4.144, 20.613], [4.322, 1.254, 20.613], [1.445, 4.144, 20.613], [1.445, 1.254, 20.613], [2.884, 2.699, 20.613], [2.884, 5.589, 20.613], [5.76, 2.699, 20.613], [5.76, 5.589, 20.613]]}, "run_times": ["search of a film's placings with PET-MAD (52 atoms): 46 s on 16 vCPUs (AMD EPYC).", "r²SCAN+rVV10 relaxation of a slab, 5 runs (20 to 52 atoms): 45 to 122 s each on 16 vCPUs (AMD EPYC, Intel Xeon).", "r²SCAN+rVV10 levels of a slab (52 atoms): 41 s on 16 vCPUs (AMD EPYC)."]}